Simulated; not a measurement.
{"series": "Guests put into the same voids of amorphous Ta₃₆Si₁₄N₅₀, in which only the guest changes", "guest": "Zr", "host": "amorphous Ta₃₆Si₁₄N₅₀", "what": "One extra Zr atom, put in turn into each cell's roomiest void and the roomiest that lies 4.5 Å or more from that, and the lowest way that was found out of the place in which it comes to rest. That can be the site of a host atom, which it has pushed away. These are single hops, often uphill or with neighbours moving too, and not a path across the film.", "method": "Plane-wave PAW DFT in our DFT code, in neutral cells at the host's own lattice, with a Gaussian smearing of 0.1 eV and no vibrational terms. r²SCAN relaxed the atoms to about 0.025 eV/Å, and ran climbing-image elastic bands to 0.06, at the one k-point (¼, ¼, ¼) and without the program's default test that a top has only one unstable direction. Its energies are single points with a search for lower electronic states, on a shifted 2×2×2 mesh, with a smooth cutoff centred on 510 eV, and are extrapolated to no smearing. PBEsol and RPBE have the same structures, scaled to the host's volume in that functional, with no relaxation or search of their own, so a very low barrier can come out negative. They start from r²SCAN's state, or for a foreign guest from V to Ni afresh, with a moment on it.", "search": "The learned potential PET-MAD-S 1.6 let the guest fall, up to six times, to any lower state that it found within 2 Å or behind a barrier under 0.3 eV. It then pulled it in up to 16 directions until it rested in a well 2 Å or more away, and relaxed up to six of those paths. r²SCAN ran up to four of the lowest. From r²SCAN's start, another learned potential then made bands to up to 32 points around the guest, and r²SCAN ran up to three of the lowest. Where r²SCAN met a lower start, both searches proposed again from there, for up to six rounds in all. r²SCAN's lowest band from the last start that moves the guest 1.8 Å or more is given, with any that ends in a well preferred. In 2 of the voids a like guest's result pointed to a much lower path or site, so its path, or its whole structure with this guest in its place, was tried too, with more rounds from any lower start. ", "definitions": "The solution energy is the cell's with the guest, less the host's and that of an atom of the guest's element. Where the host relaxed to a lower state once the guest was taken out, that state is the reference (host_settled_by_eV). The barrier is the path's top over its start, and the top over the element is the sum of those two. Any settling of the glass along the path counts in its top and end. An element's reference is its crystal, relaxed in each functional: hexagonal close-packed Zr. A rate is (kT/h) exp(−barrier/kT), with that prefactor assumed, for a guest that is already at the start. It ignores the hop back, and so is no rate of diffusion. Neighbours lie within 0.45 Å of the sum of the two covalent radii. Charges and volumes are Bader's, and are null where the program warned of unstable basins at or beside the guest, and for Be, whose charges proved erratic. Moments are Hirshfeld's, and in a host that is otherwise no magnet a small one on the cell alone may be an artefact. atoms_near lists those within 3.6 Å of the guest, by their x, y and z from it in Å. band is at the one k-point, and gives each image's distance of the guest from its start in Å, and its energy in eV. Of the other bands, an unfinished one was usually stopped as too high, so its top is no saddle, and one to no well ends under 0.05 eV below its top. band's_warnings are the program's own codes. estimated_change_at_a_relaxed_volume_eV comes from the pressures and the bulk modulus, and isn't included in any value.", "lab_check": "This missed its check. It rests on three loose measurements of Cu's activation energy, with a mark of 25% on average. The last probably includes the energy of solution, and our mean top over the element is 58% under it. We found no value that we could use for amorphous Ta–N, Ta–Si–N, Ti–Si–N, W–N or a carbide. In 32 scored cases in metallic glasses the same barrier was on average 53% off, and too low in all. So these single hops' barriers and rates shouldn't be taken for those of long-range diffusion. No solution energy was checked.", "known_errors": "Sites differ, so in nitrides and carbides a case's mean solution energy has a standard error of about 0.24 eV (34% of its typical size), and its mean barrier one of 0.23 eV (18%). In other hosts those are 0.16 eV (26%) and 0.18 eV (16%). A missed path leaves a barrier too high, and a missed site leaves a solution energy too high and usually its barrier too low. A settling of the glass that no run exposed counts as binding, and leaves a solution energy too low. The later rounds of the search lowered the first round's top by over 0.1 eV in 161 of 791 voids. In 5% of hops the motion across the top is chiefly the host's, so the barrier of the guest's own step may differ. In 15 cases, a search twice as hard from another seed moved 90 solution energies by a mean of 0.24 eV (31% of their mean size): 22 down and 14 up by over 0.1 eV, and at worst by 2.0. It moved 88 barriers by a mean of 0.29 eV (22% of their mean size): 22 down and 24 up by over 0.1 eV, and at worst by 2.5. It moved those 15 cases' mean barriers by a mean of 0.16 eV (12% of their mean size). Going from the one k-point to the mesh moved 1309 barriers of voids and vacancies by a mean of 0.05 eV (5% of their mean size), and a 3×3×3 mesh then moved 16 voids' barriers by a mean of 0.02 eV (1% of their mean size). VASP's r²SCAN, on the same structures, differed from 23 barriers by a mean of 0.005 eV (0.5% of their mean size). The test of a top's order left 13 voids' barriers unchanged, 12 of them in metallic glasses. Three more, in trial cells of nitrides, gave no comparison, as the repeat found a lower start. No larger cell was tried.", "the_host": {"cells": "3 periodic cells with no surface, chosen from four or five for a low energy and no strong Bragg peak, though so small a cell can be partly ordered or demixed. Learned potentials quenched them from the melt (NEP89, under 1 GPa, at about 500 K/ps; PET-MAD-S 1.6 at about 200 K/ps), with springs to keep hot anions from pairing. The learned PET-MAD-S 1.6 annealed each briefly and kept whichever of 320 or more local disturbances, swaps of unlike atoms among them, lowered it, and r²SCAN relaxed it to about zero stress. Such a glass can still settle further, and a deposited film can be more porous, less pure or crystalline.", "atoms_in_a_cell": {"N": 56, "Si": 16, "Ta": 40}, "in_r²SCAN_without_spin": {"density_g_cm3": 10.23, "one_cell's_rough_bulk_modulus_GPa": 190, "states_at_the_Fermi_level_per_eV_and_atom": 0.2}}, "over_the_voids": {"solution_energy_eV": {"count": 6, "mean": {"r²SCAN": -2.26, "PBEsol": -2.49, "RPBE": -1.93}, "r²SCAN's_range": [-3.73, -1.41], "r²SCAN's_standard_error": 0.35, "methods'_agreement_beyond_0.05_eV": {"on_each_member's_sign": {"agree": 6, "disagree": 0}, "on_each_pair's_order": {"agree": 13, "disagree": 1, "too_close_to_tell": 1}}}, "barrier_eV": {"count": 6, "mean": {"PBEsol": 2.26, "RPBE": 2.09}, "r²SCAN's_range": [0.8], "r²SCAN's_standard_error": 0.4, "methods'_agreement_beyond_0.05_eV": {"on_each_member's_sign": {"agree": 6, "disagree": 0}, "on_each_pair's_order": {"agree": 14, "disagree": 1}}}, "top_over_the_element_eV": {"count": 6, "mean": {"r²SCAN": 0.05, "PBEsol": -0.23, "RPBE": 0.17}, "r²SCAN's_range": [-0.61, 1.56], "methods'_agreement_beyond_0.05_eV": {"on_each_member's_sign": {"agree": 4, "disagree": 1, "too_close_to_tell": 1}, "on_each_pair's_order": {"agree": 12, "disagree": 2, "too_close_to_tell": 1}}}}, "voids": [{"cell": 1, "solution_energy_eV": {"r²SCAN": -3.73, "PBEsol": -3.64, "RPBE": -3.06}, "barrier_eV": {"PBEsol": 2.96, "RPBE": 2.9}, "top_over_the_element_eV": {"PBEsol": -0.67, "RPBE": -0.17}, "end_over_start_eV": {"PBEsol": 2.89, "RPBE": 2.86}, "log10_of_the_hop's_rate_per_s": {"100 °C": {"r²SCAN": -31.7, "PBEsol": -27.1, "RPBE": -26.2, "spread": 5.5}, "400 °C": {"r²SCAN": -11.6, "PBEsol": -9.0, "RPBE": -8.5, "spread": 3.1}}, "in_r²SCAN": {"start's_distance_from_the_void_Å": 0.6, "at_the_start": {"neighbours": {"N": {"count": 6, "shortest_Å": 2.12, "mean_Å": 2.29}, "Si": {"count": 1, "shortest_Å": 2.83, "mean_Å": 2.83}, "Ta": {"count": 7, "shortest_Å": 3.08, "mean_Å": 3.32}}, "charge_e": 2.26, "volume_Å³": 11.8, "moment_μB": 0.0, "atoms_near": "N 0.57 0.59 -1.96; N -0.27 -2.14 -0.01; N -0.49 0.98 2.00; N 2.28 -0.61 -0.20; N -2.05 -0.32 -1.16; N -0.77 2.26 -0.29; Si 2.07 -0.38 -1.89; Ta 0.69 2.74 1.24; Ta -1.94 -2.26 -1.08; Ta -2.83 1.46 -0.59; Ta 2.96 1.20 0.70; Ta -1.28 -0.09 -3.12; N 2.56 -0.12 2.22; N 2.03 2.70 -0.50; Ta 1.08 0.56 3.25; Si 0.66 -3.45 0.47; Si -2.09 1.38 2.54"}, "host_atoms_displaced_over_1_Å_at_the_start": {"N": 3, "Si": 3, "Ta": 1}, "rise_in_the_cell's_pressure_on_insertion_GPa": 0.13, "estimated_change_at_a_relaxed_volume_eV": {"solution_energy": 0.0, "barrier": -0.04}, "at_the_top": {"neighbours": {"N": {"count": 6, "shortest_Å": 2.09, "mean_Å": 2.41}, "Si": {"count": 2, "shortest_Å": 2.84, "mean_Å": 2.91}, "Ta": {"count": 5, "shortest_Å": 2.86, "mean_Å": 3.14}}, "charge_e": 2.18, "volume_Å³": 12.3, "moment_μB": 0.0, "atoms_near": "N -0.43 -1.94 -0.63; N -2.10 0.01 0.42; N 1.17 1.66 -0.75; N 2.21 -0.62 0.36; N 1.14 1.52 2.11; Si -0.32 -1.54 -2.36; Ta 0.18 2.81 0.52; N -1.21 -0.16 -2.61; Si 2.37 0.37 1.77; Ta 2.57 0.19 -1.64; N -0.83 -1.39 2.60; N 1.42 -1.51 -2.27; Ta -2.23 -2.01 0.92; N -1.27 2.26 1.99; Ta -2.05 0.32 2.59; Ta 1.61 -2.87 -0.55"}, "moving_most_across_the_top": "the guest", "at_the_end": {"neighbours": {"N": {"count": 6, "shortest_Å": 2.15, "mean_Å": 2.34}, "Si": {"count": 2, "shortest_Å": 2.81, "mean_Å": 2.96}, "Ta": {"count": 5, "shortest_Å": 2.84, "mean_Å": 3.11}}, "charge_e": 2.15, "volume_Å³": 12.1, "moment_μB": 0.0}, "jump_Å": 3.86, "neighbours_left_behind": 13, "other_atoms_that_moved_over_1_Å": ["Si 1.4"], "band": [[0.0, 0.0], [0.0, 0.21], [0.2, 0.21], [0.5, 0.34], [1.0, 1.0], [1.5, 1.38], [2.1, 1.91], [2.5, 2.39], [3.0, 2.92], [3.5, 3.23], [3.9, 3.16]], "other_bands'_tops_eV": ["3.53", "3.53"], "moved_with_spin": false, "rise_in_the_cell's_pressure_from_start_to_top_GPa": 0.84}}, {"cell": 1, "barrier_eV": {"r²SCAN": 2.35, "PBEsol": 2.28, "RPBE": 2.17}, "end_over_start_eV": {"r²SCAN": 2.01, "PBEsol": 2.16, "RPBE": 1.78}, "log10_of_the_hop's_rate_per_s": {"100 °C": {"r²SCAN": -18.8, "PBEsol": -17.9, "RPBE": -16.4, "spread": 2.4}, "400 °C": {"r²SCAN": -4.4, "PBEsol": -3.9, "RPBE": -3.1, "spread": 1.3}}, "in_r²SCAN": {"start's_distance_from_the_void_Å": 1.1, "at_the_start": {"neighbours": {"N": {"count": 6, "shortest_Å": 2.04, "mean_Å": 2.29}, "Si": {"count": 2, "shortest_Å": 2.91, "mean_Å": 2.93}, "Ta": {"count": 8, "shortest_Å": 3.1, "mean_Å": 3.59}}, "charge_e": 2.36, "volume_Å³": 11.5, "moment_μB": 0.0}, "host_atoms_displaced_over_1_Å_at_the_start": {"Ta": 2}, "rise_in_the_cell's_pressure_on_insertion_GPa": 0.64, "estimated_change_at_a_relaxed_volume_eV": {"solution_energy": -0.03, "barrier": -0.01}, "at_the_top": {"neighbours": {"N": {"count": 6, "shortest_Å": 2.07, "mean_Å": 2.29}, "Si": {"count": 1, "shortest_Å": 2.73, "mean_Å": 2.73}, "Ta": {"count": 7, "shortest_Å": 2.83, "mean_Å": 3.24}}, "charge_e": 2.12, "volume_Å³": 11.1, "moment_μB": 0.0}, "moving_most_across_the_top": "the guest", "at_the_end": {"neighbours": {"N": {"count": 5, "shortest_Å": 2.04, "mean_Å": 2.19}, "Si": {"count": 1, "shortest_Å": 2.75, "mean_Å": 2.75}, "Ta": {"count": 9, "shortest_Å": 2.82, "mean_Å": 3.37}}, "charge_e": 2.02, "volume_Å³": 11.8, "moment_μB": 0.0}, "jump_Å": 1.91, "neighbours_left_behind": 8, "other_atoms_that_moved_over_1_Å": ["Ta 1.7"], "band": [[0.0, 0.0], [0.0, 0.25], [0.2, 1.04], [0.5, 1.32], [1.0, 0.71], [1.1, 0.68], [0.9, 1.22], [0.9, 1.64], [1.4, 2.37], [1.9, 2.21], [1.9, 1.96]], "other_bands'_tops_eV": ["3.01", "3.10", "3.14", "2.44 (to no well)", "2.44 (to no well)", "3.17 (unfinished)", "7.95 (unfinished)"], "moved_with_spin": false, "rise_in_the_cell's_pressure_from_start_to_top_GPa": 0.23}}, {"cell": 2, "doubts": ["Some of these results are doubtful; see the notes after them."], "solution_energy_eV": {"r²SCAN": -1.83, "PBEsol": -2.16, "RPBE": -1.36}, "barrier_eV": {"r²SCAN": 1.51, "PBEsol": 1.73, "RPBE": 1.36}, "top_over_the_element_eV": {"r²SCAN": -0.32, "PBEsol": -0.43, "RPBE": -0.01}, "end_over_start_eV": {"r²SCAN": 1.34, "PBEsol": 1.31, "RPBE": 1.02}, "log10_of_the_hop's_rate_per_s": {"100 °C": {"r²SCAN": -7.5, "PBEsol": -10.4, "RPBE": -5.4, "spread": 5.0}, "400 °C": {"r²SCAN": 1.8, "PBEsol": 0.2, "RPBE": 3.0, "spread": 2.8}}, "host_settled_by_eV": {"r²SCAN": 0.51}, "in_r²SCAN": {"start's_distance_from_the_void_Å": 1.0, "at_the_start": {"neighbours": {"N": {"count": 6, "shortest_Å": 2.17, "mean_Å": 2.31}, "Si": {"count": 1, "shortest_Å": 2.83, "mean_Å": 2.83}, "Ta": {"count": 9, "shortest_Å": 3.03, "mean_Å": 3.3}}, "charge_e": 2.0, "volume_Å³": 12.4, "moment_μB": 0.0}, "host_atoms_displaced_over_1_Å_at_the_start": {"Si": 1}, "rise_in_the_cell's_pressure_on_insertion_GPa": 0.81, "estimated_change_at_a_relaxed_volume_eV": {"solution_energy": 0.0, "barrier": -0.05}, "at_the_top": {"neighbours": {"N": {"count": 3, "shortest_Å": 2.1, "mean_Å": 2.24}, "Si": {"count": 2, "shortest_Å": 2.56, "mean_Å": 2.67}, "Ta": {"count": 9, "shortest_Å": 2.95, "mean_Å": 3.41}}, "charge_e": 1.77, "volume_Å³": 13.7, "moment_μB": 0.0}, "moving_most_across_the_top": "the guest", "at_the_end": {"neighbours": {"N": {"count": 5, "shortest_Å": 2.21, "mean_Å": 2.33}, "Si": {"count": 2, "shortest_Å": 2.67, "mean_Å": 2.76}, "Ta": {"count": 7, "shortest_Å": 2.99, "mean_Å": 3.3}}, "charge_e": 1.95, "volume_Å³": 13.2, "moment_μB": 0.0}, "jump_Å": 2.13, "neighbours_left_behind": 8, "other_atoms_that_moved_over_1_Å": ["Si 1.4"], "band": [[0.0, 0.0], [0.1, -0.04], [0.2, 0.29], [0.7, 1.16], [1.3, 1.48], [1.9, 1.25], [1.8, 1.17], [1.9, 1.41], [2.1, 1.35]], "band's_warnings": ["neb_end_point"], "other_bands'_tops_eV": ["1.48", "4.50 (unfinished)", "4.68 (unfinished)"], "moved_with_spin": false, "rise_in_the_cell's_pressure_from_start_to_top_GPa": 1.15}, "notes_on_the_results": {"doubts": ["The host settled by 0.5 eV around this guest, so its cell is no longer quite the one that other guests met."]}}, {"cell": 2, "doubts": ["Some of these results are doubtful; see the notes after them."], "solution_energy_eV": {"r²SCAN": -1.57, "PBEsol": -1.95, "RPBE": -1.17}, "barrier_eV": {"r²SCAN": 3.13, "PBEsol": 3.12, "RPBE": 2.79}, "top_over_the_element_eV": {"r²SCAN": 1.56, "PBEsol": 1.17, "RPBE": 1.63}, "end_over_start_eV": {"r²SCAN": 2.91, "PBEsol": 2.76, "RPBE": 2.51}, "log10_of_the_hop's_rate_per_s": {"100 °C": {"r²SCAN": -29.4, "PBEsol": -29.3, "RPBE": -24.8, "spread": 4.6}, "400 °C": {"r²SCAN": -10.3, "PBEsol": -10.2, "RPBE": -7.8, "spread": 2.5}}, "host_settled_by_eV": {"r²SCAN": 1.14}, "in_r²SCAN": {"start's_distance_from_the_void_Å": 0.3, "at_the_start": {"neighbours": {"N": {"count": 6, "shortest_Å": 2.15, "mean_Å": 2.3}, "Si": {"count": 1, "shortest_Å": 2.94, "mean_Å": 2.94}, "Ta": {"count": 7, "shortest_Å": 2.79, "mean_Å": 3.13}}, "charge_e": 1.92, "volume_Å³": 11.9, "moment_μB": 0.0, "atoms_near": "N 1.09 -1.67 0.81; N -1.25 -1.71 -0.77; N 0.83 -0.72 -2.03; N 0.31 0.37 2.26; N 1.45 1.84 0.53; N -1.16 1.96 -0.77; Ta 2.33 0.16 1.52; Si -0.74 -1.26 -2.55; Ta -0.58 -2.94 0.74; Ta -2.99 -0.81 -0.39; Ta 2.20 -2.05 -0.91; Ta -1.75 0.14 2.62; Ta 0.86 2.77 -1.26; N -1.73 -1.83 1.95; N -2.08 -0.04 -2.47; Si -1.65 1.60 -2.39; Si -2.45 2.21 0.37; Si 3.17 0.44 -1.16; N -1.78 2.16 1.96; Ta 0.27 2.64 2.19"}, "host_atoms_displaced_over_1_Å_at_the_start": {"N": 2}, "rise_in_the_cell's_pressure_on_insertion_GPa": 0.92, "estimated_change_at_a_relaxed_volume_eV": {"solution_energy": 0.0, "barrier": -0.07}, "at_the_top": {"neighbours": {"N": {"count": 5, "shortest_Å": 2.07, "mean_Å": 2.32}, "Si": {"count": 2, "shortest_Å": 3.27, "mean_Å": 3.27}, "Ta": {"count": 7, "shortest_Å": 2.82, "mean_Å": 3.08}}, "charge_e": 1.84, "volume_Å³": 13.2, "moment_μB": 0.0, "atoms_near": "N -1.59 -0.49 1.24; N -1.22 -0.84 -1.57; N 0.51 1.62 1.43; N 2.23 -0.28 0.31; Ta 0.02 -2.52 -1.28; Ta -1.57 1.49 1.89; N 0.91 0.42 -2.70; Ta 2.27 -0.68 -1.68; N 0.39 -2.90 0.78; Ta -2.86 0.33 -1.18; Ta 2.51 1.74 0.73; N 1.09 -0.98 2.81; Ta 2.17 -2.09 1.20; Si 0.86 0.75 3.06; Si -0.68 -0.11 -3.20; Ta -1.00 -1.54 2.96"}, "moving_most_across_the_top": "the guest", "at_the_end": {"neighbours": {"N": {"count": 6, "shortest_Å": 2.09, "mean_Å": 2.25}, "Si": {"count": 1, "shortest_Å": 2.99, "mean_Å": 2.99}, "Ta": {"count": 8, "shortest_Å": 2.81, "mean_Å": 3.13}}, "charge_e": 2.04, "volume_Å³": 11.5, "moment_μB": 0.0}, "jump_Å": 2.14, "neighbours_left_behind": 6, "other_atoms_that_moved_over_1_Å": ["Ta 1.9", "N 1.3", "N 1.2", "N 1.1"], "band": [[0.0, 0.0], [0.0, 0.75], [0.1, 1.23], [0.1, 1.17], [0.1, 1.8], [0.4, 2.34], [0.8, 2.88], [1.5, 3.31], [1.9, 3.08], [2.1, 2.95]], "other_bands'_tops_eV": ["5.43 (unfinished)", "5.45 (unfinished)", "6.37 (unfinished)"], "moved_with_spin": false, "rise_in_the_cell's_pressure_from_start_to_top_GPa": 1.28}, "notes_on_the_results": {"doubts": ["The host settled by 1.1 eV around this guest, so its cell is no longer quite the one that other guests met."]}}, {"cell": 3, "solution_energy_eV": {"r²SCAN": -2.34, "PBEsol": -2.47, "RPBE": -2.53}, "end_over_start_eV": {"PBEsol": 2.28, "RPBE": 2.27}, "log10_of_the_hop's_rate_per_s": {"100 °C": {"r²SCAN": -24.7, "PBEsol": -20.6, "RPBE": -19.6, "spread": 5.1}, "400 °C": {"r²SCAN": -7.7, "PBEsol": -5.4, "RPBE": -4.9, "spread": 2.8}}, "in_r²SCAN": {"start's_distance_from_the_void_Å": 0.9, "at_the_start": {"neighbours": {"N": {"count": 5, "shortest_Å": 2.08, "mean_Å": 2.36}, "Si": {"count": 3, "shortest_Å": 2.82, "mean_Å": 2.95}, "Ta": {"count": 8, "shortest_Å": 3.18, "mean_Å": 3.51}}, "charge_e": 2.11, "volume_Å³": 12.4, "moment_μB": 0.0, "atoms_near": "N -0.55 1.52 -1.30; N 0.93 1.41 1.39; N 1.96 -0.30 -1.02; N -0.63 -2.23 -0.92; N 1.20 -2.14 1.35; Si -1.41 -0.69 2.35; Si -2.87 0.56 0.33; Si -0.08 -3.03 0.56; Ta -2.58 -1.36 -1.26; Ta 2.85 -1.49 0.32; Ta 1.73 0.03 -2.96; Ta 0.90 2.91 -1.70; N -0.04 -0.50 3.46; Ta -0.18 2.68 2.39"}, "host_atoms_displaced_over_1_Å_at_the_start": {"N": 5, "Ta": 2}, "rise_in_the_cell's_pressure_on_insertion_GPa": 4.33, "estimated_change_at_a_relaxed_volume_eV": {"solution_energy": -0.46, "barrier": -0.3}, "at_the_top": {"neighbours": {"N": {"count": 4, "shortest_Å": 2.13, "mean_Å": 2.24}, "Si": {"count": 3, "shortest_Å": 2.79, "mean_Å": 3.02}, "Ta": {"count": 6, "shortest_Å": 2.91, "mean_Å": 3.18}}, "charge_e": 1.9, "volume_Å³": 13.0, "moment_μB": 0.0, "cell's_moment_μB": 0.3}, "moving_most_across_the_top": "N, 2.1 Å from the guest", "at_the_end": {"neighbours": {"N": {"count": 4, "shortest_Å": 2.17, "mean_Å": 2.27}, "Si": {"count": 3, "shortest_Å": 2.76, "mean_Å": 3.01}, "Ta": {"count": 6, "shortest_Å": 2.92, "mean_Å": 3.12}}, "charge_e": 1.85, "volume_Å³": 13.0, "moment_μB": 0.0, "cell's_moment_μB": 0.4}, "jump_Å": 2.46, "neighbours_left_behind": 9, "other_atoms_that_moved_over_1_Å": ["Ta 1.5"], "band": [[0.0, 0.0], [0.1, 0.04], [0.1, 0.53], [0.6, 1.32], [1.1, 1.85], [1.6, 1.86], [1.9, 1.82], [2.1, 2.12], [2.4, 2.86], [2.5, 2.69]], "other_bands'_tops_eV": ["3.98", "4.10", "4.67", "3.94 (unfinished)", "4.43 (unfinished)"], "proposed_paths_that_gave_no_band": 1, "moved_with_spin": false, "rise_in_the_cell's_pressure_from_start_to_top_GPa": 1.28}}, {"cell": 3, "solution_energy_eV": {"r²SCAN": -1.41, "PBEsol": -1.94, "RPBE": -1.21}, "barrier_eV": {"r²SCAN": 0.8, "PBEsol": 0.98, "RPBE": 0.94}, "top_over_the_element_eV": {"r²SCAN": -0.61, "PBEsol": -0.95, "RPBE": -0.27}, "end_over_start_eV": {"r²SCAN": 0.6, "PBEsol": 0.65, "RPBE": 0.68}, "log10_of_the_hop's_rate_per_s": {"100 °C": {"r²SCAN": 2.0, "PBEsol": -0.4, "RPBE": 0.2, "spread": 2.4}, "400 °C": {"r²SCAN": 7.1, "PBEsol": 5.8, "RPBE": 6.1, "spread": 1.3}}, "in_r²SCAN": {"start's_distance_from_the_void_Å": 0.6, "at_the_start": {"neighbours": {"N": {"count": 5, "shortest_Å": 2.11, "mean_Å": 2.24}, "Si": {"count": 3, "shortest_Å": 2.81, "mean_Å": 2.96}, "Ta": {"count": 6, "shortest_Å": 2.81, "mean_Å": 3.25}}, "charge_e": 1.95, "volume_Å³": 12.2, "moment_μB": 0.1, "cell's_moment_μB": 0.4}, "host_atoms_displaced_over_1_Å_at_the_start": {}, "rise_in_the_cell's_pressure_on_insertion_GPa": 1.24, "estimated_change_at_a_relaxed_volume_eV": {"solution_energy": -0.04, "barrier": -0.01}, "at_the_top": {"neighbours": {"N": {"count": 4, "shortest_Å": 1.98, "mean_Å": 2.15}, "Si": {"count": 3, "shortest_Å": 3.18, "mean_Å": 3.21}, "Ta": {"count": 5, "shortest_Å": 2.94, "mean_Å": 3.36}}, "charge_e": 2.16, "volume_Å³": 13.0, "moment_μB": 0.1, "cell's_moment_μB": 0.3}, "moving_most_across_the_top": "the guest", "at_the_end": {"neighbours": {"N": {"count": 5, "shortest_Å": 1.97, "mean_Å": 2.33}, "Si": {"count": 3, "shortest_Å": 2.72, "mean_Å": 2.95}, "Ta": {"count": 5, "shortest_Å": 2.97, "mean_Å": 3.29}}, "charge_e": 2.09, "volume_Å³": 12.5, "moment_μB": 0.0}, "jump_Å": 1.88, "neighbours_left_behind": 7, "other_atoms_that_moved_over_1_Å": ["Ta 1.7"], "band": [[0.0, 0.0], [0.1, 0.2], [0.2, 0.43], [0.3, 0.1], [0.4, 0.06], [0.4, 0.1], [0.6, 0.36], [1.1, 0.84], [1.6, 0.69], [1.8, 0.57], [1.9, 0.57]], "other_bands'_tops_eV": ["1.17 (unfinished)", "1.25 (unfinished)", "2.42 (unfinished)", "2.59 (unfinished)", "2.83 (unfinished)", "3.39 (unfinished)"], "moved_with_spin": false, "rise_in_the_cell's_pressure_from_start_to_top_GPa": 0.13}}], "run_times": ["a search for paths on the learned potential PET-MAD-S 1.6 (113 atoms): 7,600 s on 16 vCPUs (AMD EPYC).", "r²SCAN relaxations and elastic bands in our DFT code, for a guest in a void, 3 runs (113 atoms): 1,614 to 3,491 s each on 16 vCPUs (Intel Xeon 6975P-C).", "searches for saddles and their ends with a learned potential, and not DFT, 8 runs (113 atoms): 56 to 144 s each on one shared H100.", "r²SCAN relaxations and elastic bands in our DFT code, for a guest in a void, 17 runs (113 atoms): 40 to 147 s each on one H100.", "a search for paths on the learned potential PET-MAD-S 1.6, 4 runs (113 atoms): 1,196 to 3,098 s each on 4 vCPUs (AMD EPYC, Intel Xeon).", "searches for lower electronic states, and single points in r²SCAN, PBEsol and RPBE, in our DFT code, 9 runs (112 to 113 atoms): 38 to 211 s each on one H100.", "r²SCAN relaxation of an element's crystal in our DFT code (2 atoms): 12 s on 8 vCPUs (AMD EPYC).", "PBEsol relaxation of an element's crystal in our DFT code (2 atoms): 8 s on 8 vCPUs (AMD EPYC).", "RPBE relaxation of an element's crystal in our DFT code (2 atoms): 9 s on 8 vCPUs (AMD EPYC).", "searches for lower electronic states, and single points in r²SCAN, PBEsol and RPBE, in our DFT code, 2 runs (112 atoms): 42 to 57 s each on one H200."]}